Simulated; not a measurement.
{"formula": "Gd5Rh3", "space_group": "P6_3/mcm", "property": "plasma frequency and Fermi velocity", "method": {"name": "r²SCAN", "program": "The DFT code and BoltzTraP2 26.3.1", "known_error": "In our tests on 28 metals, its plasma frequencies missed the measured ones by 13% in the median and were mostly too high, most of all in the magnets Fe and FeSn, at 1.7 and 2.6 times the measured."}, "notes": ["BoltzTraP2 interpolated the bands from 330 irreducible k-points. The sums over the Fermi surface are at 300 K, without spin–orbit coupling. The plasma frequency is Drude's, unscreened. All electrons are taken to have one mean free path λ, which isn't calculated. Correlations that make electrons heavier are left out.", "These are the figures of the magnetic order that is given, and can change much with that order.", "The remaining notes are on the crystal's structure and ground state.", "r²SCAN can choose the wrong magnetic order in a metal."], "caution": "The crystal's structure or ground state is in some doubt; see the notes after the results.", "values": {"plasma_frequency_eV": 2.43, "rms_fermi_velocity_1e5_m_per_s": 3.02, "resistivity_times_mean_free_path_1e-16_ohm_m2": 27.4, "lowest_plasma_frequency_eV": 1.96, "highest_plasma_frequency_eV": 3.17, "resistivity_times_mean_free_path_along_best_axis_1e-16_ohm_m2": 16.8, "resistivity_times_mean_free_path_along_worst_axis_1e-16_ohm_m2": 39.8, "spin_polarisation_of_current_percent": 6}, "structure": {"cell": {"a": 8.283, "c": 6.416}, "sites": [["Gd", "4d", "1/3", "2/3", 0], ["Gd", "6g", 0.2536, 0, 0.25], ["Rh", "6g", 0.6063, 0, 0.25]], "relaxed_in": "r²SCAN", "starting_structure": "a calculated one from the Open Quantum Materials Database"}, "ground_state": {"method": "r²SCAN", "program": "dft", "energy_above_hull_meV_per_atom": 20, "magnetic_order": "ferromagnetic", "kind_of_order_is_decided_in_this_method": false}, "notes_on_the_results": {"notes": ["The plasma frequency is 1.96 eV in the ab plane and 3.17 along c, with a root mean square of 2.43.", "The resistivity times λ is 39.8 × 10⁻¹⁶ Ω m² in the ab plane and 16.8 along c, with a harmonic mean of 27.4.", "The mean plasma frequency is 1.77 eV for the majority spin and 1.66 eV for the minority spin, which add in squares. In these sums the two spins have 0.42 and 0.17 states per eV and atom, with root-mean-square velocities of 2.62 and 3.80 × 10⁵ m/s. With one relaxation time, the current's spin polarisation is 6%, in favour of the majority spin.", "The remaining notes are on the crystal's structure and ground state.", "The magnetic order is undecided, since the lowest states are too close to rank with confidence."]}, "run_times": {"this_property": ["r²SCAN single point with band energies, 11 runs (16 atoms, 288 k-points, spin-polarised): from 39 s (bands at 35 k-points) to 88 s (bands at 160 k-points) on 16 vCPUs (AMD EPYC), summing to 13 min.", "BoltzTraP2, band interpolation and Boltzmann transport, 4 runs (16 atoms): from 3 s (20 bands, 35 irreducible k-points) to 6 s (20 bands, 330 irreducible k-points) on 4 vCPUs (AMD EPYC), summing to 18 s.", "Together these used 3.4 vCPU-hours."]}}